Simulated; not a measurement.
{"formula": "Mg2MnTaO6", "space_group": "P1", "property": "spontaneous polarisation and its reversal", "method": {"name": "r²SCAN+U (U = 1.7 eV on Mn), by the Berry phase along a path from a relaxed non-polar structure, at 0 K", "program": "The DFT code, with our own scripts for that structure, the path, the branch and the barrier", "known_error": "In our tests on 22 ferroelectric phases, the polarisation at 0 K was typically 28% from the one measured at finite temperature and usually too high, by half or more in all five with barriers under 5 meV per atom. At worst it was 6.6 times the measured one in SrBi₂Ta₂O₉ and 3.5 times in Sn₂P₂S₆, or 1.9 and 2.3 times other published values, which we took up only after seeing those misses. No measurement tests the barrier or the field."}, "notes": ["The polarisation by this route is the change from the reference, a non-polar structure halfway to the reversed crystal, on the one branch that the Berry phase follows over 10 points of a path from there to the crystal, which are interpolated and not relaxed. It is the charge that this route carries, and one that moves other atoms, or turns whole molecules, can give another size or the opposite sign.", "The components add as vectors along the cell's oblique axes, and so aren't projections.", "The shifts of the crystal's sites run from the reference to the crystal, and are measured from the mean of the O atoms.", "References were sought only in the crystal's primitive cell. An antipolar order that needs a larger cell wasn't tried, and could lie far lower, even below the crystal.", "The values leave out spin–orbit coupling.", "The remaining notes are on the crystal's structure and ground state.", "In our tests on oxides, the gap in r²SCAN with a U missed measured ones by 0.5 eV on average, and was about as often too wide as too narrow.", "r²SCAN+U can choose the wrong magnetic order, or give one to a crystal that really has none."], "caution": "Some of these results are doubtful; see the notes after them.", "structure": {"cell": {"a": 5.047, "b": 5.168, "c": 5.405, "alpha": 62.71, "beta": 89.7, "gamma": 61.67}, "sites": [["Mg", "1a", 0, 0, 0], ["Mg", "1a", 0.4957, 0.9979, 0.507], ["Mn", "1a", 0.2809, 0.429, 0.8741], ["Ta", "1a", 0.7842, 0.4231, 0.3769], ["O", "1a", 0.073, 0.2521, 0.1678], ["O", "1a", 0.1808, 0.2471, 0.6768], ["O", "1a", 0.4099, 0.5234, 0.1594], ["O", "1a", 0.5608, 0.526, 0.669], ["O", "1a", 0.7065, 0.8772, 0.2028], ["O", "1a", 0.8854, 0.9477, 0.6644]], "relaxed_in": "r²SCAN+U (U = 1.7 eV on Mn)", "starting_structure": "a calculated one from the Alexandria database"}, "values": {"spontaneous_polarisation_μC_per_cm2": null, "switching_barrier_upper_bound_meV_per_atom": 69.4, "polar_well_depth_upper_bound_meV_per_atom": null, "ideal_switching_field_upper_bound_MV_per_cm": null, "polarisation_by_this_route_μC_per_cm2": 76.3, "its_components_along_the_axes_μC_per_cm2": {"a": -29.1, "b": 51.4, "c": -89.0}, "quanta_between_branches_μC_per_cm2": {"a": 76.2, "b": 78.0, "c": 81.6}, "shifts_along_the_polarisation_Å": {"Mg1": 0.21, "Mg2": 1.36, "Mn": 0.23, "Ta": 0.22, "O1": -0.05, "O2": 0.11, "O3": -0.06, "O4": 0.09, "O5": -0.14, "O6": 0.04}, "reference_band_gap_eV": 0.86, "reference_energy_above_the_crystal_meV_per_atom": null, "reference_structure": {"space_group": "P-1", "cell": {"a": 5.07, "b": 5.208, "c": 5.433, "alpha": 117.24, "beta": 90.3, "gamma": 117.81}, "sites": [["Mg", "2i", 0.2851, 0.5798, 0.8789], ["Mn", "1a", 0, 0, 0], ["Ta", "1f", 0.5, 0, 0.5], ["O", "2i", 0.1197, 0.8468, 0.222], ["O", "2i", 0.2636, 0.8883, 0.7664], ["O", "2i", 0.4044, 0.5362, 0.2498]]}}, "ground_state": {"method": "r²SCAN+U", "program": "dft", "energy_above_hull_meV_per_atom": 44, "magnetic_order": "ferromagnetic", "kind_of_order_is_decided_in_this_method": false}, "notes_on_the_results": {"notes": ["The polarisation is given as this route's and not as the crystal's, since the crystal nearly has a centre of symmetry but for the order of its elements. The route takes ions to other sites, and the crystal's own distortion may give far less.", "Relaxed with its symmetry held, the reference came out 38.9 meV per atom above the crystal. It is given with its own axes, origin and order of sites.", "The path has a hump, 50% of the way from the crystal to the reference. It may be far smaller or absent on a better path, and another route could be easier. Without the hump, the barrier would be the reference's own height.", "The ideal field, which is too unsure to be given as a value, came out as at most 47.7 MV/cm, from the path's steepest slope of the energy against the polarisation, with the whole crystal turning over at once. Real crystals switch at far lower fields, by moving the walls between domains, if they don't break down first.", "The path has a gap at every point that was calculated.", "With a U this crystal's electrons have several states, which weren't searched again in the reference. That could therefore lie lower, so its energy, the well's depth and the field aren't given as values. Where a reference slides back into the crystal, it is relaxed again from a symmetric filling of the orbitals, which can leave it tens of meV per atom too high.", "The remaining notes are on the crystal's structure and ground state.", "The magnetic order is undecided, since the lowest states are too close to rank with confidence.", "The gap depends on the order: in r²SCAN+U and on the same k-points, another state, with opposed spins and no net moment, has a gap that is 0.42 eV wider."]}, "run_times": {"this_property": ["r²SCAN+U relaxation, 2 runs (10 atoms, spin-polarised): 14 s (180 k-points, 2 steps) and 17 s (100 k-points, 9 steps) on 16 vCPUs (AMD EPYC).", "r²SCAN+U single point (10 atoms, 392 k-points, spin-polarised): 19 s on 16 vCPUs (AMD EPYC).", "r²SCAN+U single point with band energies, 2 runs (10 atoms, 392 k-points, spin-polarised): 15 s (bands at 29 k-points) and 27 s (bands at 586 k-points) on 16 vCPUs (AMD EPYC).", "r²SCAN+U single point with Berry-phase polarisation, 12 runs (10 atoms, 448 k-points, spin-polarised): 16 to 29 s each on 16 vCPUs (AMD EPYC), summing to 5.1 min.", "Together these used 1.8 vCPU-hours."]}}